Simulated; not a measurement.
{"formula": "BaGaH4I", "space_group": "C2/m", "property": "spin–orbit splittings at the band edges", "method": {"name": "r²SCAN with spin–orbit coupling", "program": "dft", "known_error": "In our tests on 11 semiconductors with no atom heavier than tellurium, r²SCAN's split-off energies were typically 5% under the measured ones (in Carrier and Wei, arXiv:cond-mat/0403409), while its gaps are usually too narrow, and its spin splittings have had only one test against measurement (Sakano et al., arXiv:1205.3005)."}, "notes": ["The bands, and so the gap, were made self-consistent with spin–orbit coupling, with no atom moved.", "The crystal has an inversion, which with time reversal keeps every level twofold, so no band's spins are split.", "Coordinates of k are in the reciprocal axes of the conventional cell.", "The remaining notes are on the crystal's structure and ground state.", "The gap in r²SCAN is typically 20 to 30% too narrow, by our tests."], "values": {"r²SCAN_gap_without_the_coupling_eV": 3.46, "r²SCAN_gap_with_the_coupling_eV": 3.36, "valence_top_at": "near k = (0, 0.08, 0.5)", "conduction_bottom_at": "Γ", "valence_spin_splitting_meV": 0, "valence_spin_splitting_coefficient_α_eV_Å": 0, "conduction_spin_splitting_meV": 0, "conduction_spin_splitting_coefficient_α_eV_Å": 0}, "structure": {"cell": {"a": 12.929, "b": 6.524, "c": 6.701, "beta": 91.72}, "sites": [["Ba", "4i", 0.2299, 0, 0.2298], ["Ga", "4i", 0.0871, 0, 0.7714], ["H", "4i", 0.0322, 0, 0.1962], ["H", "4i", 0.1147, 0, 0.5457], ["H", "8j", 0.1403, 0.1914, 0.8866], ["I", "4i", 0.3714, 0, 0.6931]], "relaxed_in": "r²SCAN", "starting_structure": "a calculated one from the Alexandria database"}, "ground_state": {"method": "r²SCAN", "program": "dft", "energy_above_hull_meV_per_atom": 30, "magnetic_order": "none"}, "notes_on_the_results": {"notes": ["Without the coupling, neither edge is a threefold level that lies clear of the other bands, so no split-off energy is given."]}, "run_times": {"this_property": ["r²SCAN+SOC single point with band energies (14 atoms, 36 k-points, with a search for the band edges over many further k-points): 19 s on 16 vCPUs (Intel Xeon)."]}}